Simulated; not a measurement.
{"formula": "Gd2TeS2", "space_group": "P-3m1", "property": "lattice thermal conductivity", "of": {"temperature_K": 600}, "method": {"name": "the phonons' Boltzmann equation with three-phonon, four-phonon and isotope scattering but none by spins, and wave-like tunnelling between branches, on forces from r²SCAN+rVV10", "program": "The DFT code, phono3py 4.13 and FourPhonon 1.3, with our own scripts for the force constants", "known_error": "In our test of r²SCAN near 300 K on 44 crystals that are bonded in three dimensions, it lay typically 13% above single crystals' measured values and 50% above polycrystals', and one in ten was off by a factor of 2. None of those was a metal or a magnet, or held hydrogen."}, "notes": ["The crystal is taken as perfectly ordered, and any mixing of its elements on one kind of site, as in a solid solution, would usually lower the conductivity, and greatly if their masses differ widely.", "The conductivity is a mean over directions, for the perfect lattice as it is at 0 K, whether or not that survives to this temperature.", "The force constants were fitted to the forces in 68 randomly displaced supercells, with Born charges found by perturbation theory with PBEsol, on the crystal as relaxed in that.", "The strongest bonds set the cubic forces' share, which says little of a loosely held atom.", "The carriers' medians are weighted by the heat that each mode carries, and that of the free path needn't be the product of the other two. These medians follow whichever modes still carry the heat, so more scattering can raise them.", "Branches are counted from the lowest at each wavevector.", "The phonons' mesh has 2,601 wavevectors, and a listed mode's share of the heat is that of all its equivalent wavevectors together. The modes nearest Γ also stand for the longer waves that the mesh misses, so their shares, and those of the lowest frequencies, depend on the mesh. The four-phonon rates are sampled at random, so the lifetime and share of a mode that is scattered mostly that way can be far off.", "Tunnelling between branches is in the conductivity, and is left out of the shares of the heat and of the medians.", "The heat capacity and the diffusivity too are the vibrations' alone.", "Wavevectors q are in the reciprocal axes of the conventional cell.", "The values leave out spin–orbit coupling.", "The remaining notes are on the crystal's structure and ground state.", "The gap in r²SCAN+rVV10 is typically 20 to 30% too narrow, by our tests.", "With spin–orbit coupling a gap in r²SCAN+rVV10 is usually too narrow, so it needn't be nearer the real one than the gap without.", "r²SCAN+rVV10 can choose the wrong magnetic order, or give one to a crystal that really has none."], "structure": {"cell": {"a": 4.51, "c": 7.633}, "sites": [["Gd", "2d", "1/3", "2/3", 0.2673], ["Te", "1a", 0, 0, 0], ["S", "2d", "1/3", "2/3", 0.6347]], "relaxed_in": "r²SCAN+rVV10", "starting_structure": "a calculated one from the Open Quantum Materials Database"}, "values": {"conductivity_W_per_m_K": 1.8, "conductivity_by_axis_W_per_m_K": {"a": 1.7, "b": 1.7, "c": 1.9}, "isotopically_pure_conductivity_W_per_m_K": 1.8, "conductivity_in_100_nm_grains_W_per_m_K": 1.4, "conductivity_by_axis_within_one_100_nm_grain_W_per_m_K": {"a": 1.4, "b": 1.4, "c": 1.5}, "frequency_below_which_heat_is_carried_in_100_nm_grains_cm-1": {"50%": 57, "90%": 120}, "percent_of_heat_by_the_lowest_three_branches_in_100_nm_grains": 68, "lattice_thermal_diffusivity_mm2_per_s": 1.2, "isochoric_heat_capacity_MJ_per_m3_K": 1.52, "heat_carriers": {"median_free_path_nm": 11, "median_speed_km_per_s": 1.9, "median_lifetime_ps": 5.9, "percent_of_heat_capacity_that_carries_half_the_heat": 2.2}, "frequency_below_which_heat_is_carried_cm-1": {"50%": 50, "90%": 107}, "percent_of_heat_by_frequency_cm-1": {"0 to 20": 15, "20 to 40": 23, "40 to 60": 24, "60 to 80": 20, "80 to 100": 7, "100 to 120": 3, "120 to 140": 3, "140 to 160": 0, "over 160": 5}, "percent_of_heat_by_branch": {"1": 18, "2": 29, "3": 26, "4": 8, "5": 5, "6": 1, "7 to 15": 12}, "modes_that_carry_the_most_heat": [{"branch": 3, "at": "q = (1/17, 0, 0)", "equivalent_wavevectors": 6, "frequency_cm-1": 20, "speed_km_per_s": 4.0, "lifetime_ps": 35, "percent_of_heat": 4.2}, {"branch": 3, "at": "q = (0, 0, 1/9)", "equivalent_wavevectors": 2, "frequency_cm-1": 19, "speed_km_per_s": 3.9, "lifetime_ps": 48, "percent_of_heat": 2.0}, {"branch": 1, "at": "q = (1/17, 0, 0)", "equivalent_wavevectors": 6, "frequency_cm-1": 9, "speed_km_per_s": 1.8, "lifetime_ps": 75, "percent_of_heat": 1.9}, {"branch": 3, "at": "q = (1/17, 0, 1/9)", "equivalent_wavevectors": 6, "frequency_cm-1": 30, "speed_km_per_s": 4.2, "lifetime_ps": 16, "percent_of_heat": 1.9}, {"branch": 1, "at": "q = (0, 1/17, 1/9)", "equivalent_wavevectors": 6, "frequency_cm-1": 14, "speed_km_per_s": 2.0, "lifetime_ps": 58, "percent_of_heat": 1.6}, {"branch": 2, "at": "q = (0, 1/17, 1/9)", "equivalent_wavevectors": 6, "frequency_cm-1": 16, "speed_km_per_s": 2.4, "lifetime_ps": 42, "percent_of_heat": 1.6}, {"branch": 1, "at": "q = (0, 2/17, 1/9)", "equivalent_wavevectors": 6, "frequency_cm-1": 23, "speed_km_per_s": 2.0, "lifetime_ps": 70, "percent_of_heat": 1.5}, {"branch": 2, "at": "q = (1/17, 0, 1/9)", "equivalent_wavevectors": 6, "frequency_cm-1": 14, "speed_km_per_s": 2.0, "lifetime_ps": 51, "percent_of_heat": 1.4}], "heat_capacity_weighted_anharmonic_linewidth_percent_of_frequency": 3.3, "cubic_forces_at_classical_thermal_displacements_percent_of_harmonic": 27, "four_phonon_percent_of_heat_carrying_phonons_scattering": 16, "tunnelling_percent_of_conductivity": 6}, "ground_state": {"method": "r²SCAN+rVV10", "program": "dft", "energy_above_hull_meV_per_atom": 2, "magnetic_order": "antiferromagnetic"}, "notes_on_the_results": {"notes": ["The forces are those of the antiferromagnetic state that was calculated, at 0 K. Its spins then have less symmetry than the crystal, so the fit averages the force constants over their domains, and misses the harmonic forces by 0.9%. Heat that the spins carry is left out, and so is their scattering of phonons. That scattering would lower the lattice's part, above all where the spins are disordered. In our test at 300 K, MnF₂, MnO and MnTe, and NiO and Fe₂O₃ with a U, came out at 0.7 to 1.4 times their measured conductivities, but Cr₂O₃ at 3.4 times.", "The conductivity would be 22% higher without four-phonon scattering, and 1% lower in the relaxation-time approximation.", "Our own correction for the longest sound waves, which phono3py's mesh samples poorly, gives 7% of the conductivity.", "The grains' walls are taken to scatter every phonon. The conductivity in grains includes 0.10 W/(m K) of tunnelling, which was calculated again with the walls' scattering added to the modes' widths. The values by axis within one grain include tunnelling.", "Tunnelling isn't calculated again for the mean values without four-phonon scattering and with one isotope of each element, but is held at 0.10 W/(m K).", "By the fitted force constants, the lowest optical mode at Γ is 74 cm⁻¹, moving the atoms mostly perpendicular to c, with 92% of its kinetic energy on Gd; and the lowest mode of the waves that double the cell, at A, is 47 cm⁻¹, moving the atoms mostly perpendicular to c, with 86% of its kinetic energy on Gd and 14% on S. A mode can be low because its atoms are heavy, so these shares needn't show which atom is held most loosely.", "A separate calculation of its harmonic spectrum, by frozen waves, found no imaginary mode at its own wavevectors."]}, "run_times": {"this_property": ["Drawing of randomly displaced supercells: 1 s on 4 vCPUs (AMD EPYC).", "r²SCAN+rVV10 single point, 72 runs (spin-polarised): from 17 s (30 atoms, 2×2×2 k-mesh) to 1.8 min (50 atoms, 12 k-points) on 16 vCPUs (Intel Xeon), summing to 55 min.", "PBEsol single point, 2 runs (10 atoms, spin-polarised): 13 s (36 k-points) and 37 s (168 k-points) on 4 vCPUs (Intel Xeon).", "PBEsol relaxation (10 atoms, 36 k-points, spin-polarised, 5 steps): 28 s on 4 vCPUs (Intel Xeon).", "PBEsol single point with band energies, 2 runs (10 atoms, 168 k-points, spin-polarised): 15 s (bands at 20 k-points) and 16 s (bands at 65 k-points) on 16 vCPUs (Intel Xeon).", "PBEsol DFPT permittivity and Born charges with their ground state (10 atoms, 80 k-points, further k-points of its own for the field's response, spin-polarised): 58 s on 16 vCPUs (Intel Xeon).", "phono3py and FourPhonon, phonon Boltzmann transport with three-phonon scattering and randomly sampled four-phonon processes, after a fit of force constants to given forces (5 atoms, 2,601 three-phonon q-points): 2.5 min on 16 vCPUs (AMD EPYC).", "Together these used 16 vCPU-hours."]}}